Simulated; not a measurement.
{"title": "Selective deposition: the packing of a layer of Si(nBu)(OH)₃ [butyltrihydroxysilane] on bare Ru(0001)", "series": [{"series": "Selective deposition: a layer of Si(nBu)(OH)₃ [butyltrihydroxysilane] on each surface", "what_changes": "the surface"}, {"series": "Selective deposition: a layer of each inhibitor on bare Ru(0001)", "what_changes": "the inhibitor"}], "layer": "a layer of SiC₄H₁₁O₃ from Si(nBu)(OH)₃, held by O–Ru bonds", "equation": "Si(nBu)(OH)₃ → SiC₄H₁₁O₃* + ½ H₂", "notation": "A star marks what is bound to the surface.", "method": {"slab": "The slab was cut from the bulk crystal, with 4 atomic layers. The lowest 2 are held at the bulk's places. Its pattern was then repeated in a wider cell. For this record DFT relaxed all but the 50 held atoms of the slab's 100 (Ru₁₀₀), in a periodic cell of 13.49 by 13.49 Å at 120° (1.57 nm²) that is 27.5 Å high.", "dft": "Plane-wave PAW DFT, with a cutoff of 540 eV (around which the plane waves fade out), a 2×2 mesh of k-points shifted from Γ by 0.5 and 0.5 of a step, Gaussian smearing of 0.2 eV and a dipole correction. Each gas is one molecule in a box, at the same cutoff. Structures were converged on r²SCAN+rVV10's own forces, nearly always to 0.04 eV/Å, and to 0.1 unless a doubt says otherwise, by our optimiser, in which a learned potential only chooses the next point. Each energy is then a single point with a search for lower electronic states, magnetic ones included. The values in optB88-vdW, rev-vdW-DF2 and RPBE are such single points on r²SCAN+rVV10's structures, and not those methods' own minima or saddles. RPBE has no dispersion term, so can put a state that dispersion binds, as it does a large adsorbed molecule, far too high.", "form": "Its form is the product of a first reaction on the clean face: scission of its O–H bond. Our rule on r²SCAN+rVV10's rates picked it as the likeliest to last, of the forms that were calculated. The hydrogen that it leaves on the face is taken to go as H₂, with no barrier calculated. The fragment may well go on to lose more, which this layer leaves out.", "search": "Molecules were added one at a time, from 885 starts in all, which the potential PET-MAD (PET-MAD-S 1.6, learned from r²SCAN without spin), with D3(BJ) added, relaxed and ranked. The molecules could change their sites, and evenly spaced starts were tried too. The best were also annealed from 450 K with a second learned potential. At each listed coverage DFT took a few steps from the best few of each search, and relaxed the lowest. A lower packing may exist.", "lower_forms": "In r²SCAN+rVV10, the search for a precursor's reactions on this layer found the layer with a hole 0.64 eV lower. DFT relaxed each such form, in which molecules or protons have moved. The energies below are the lowest forms', but the structures, their other properties and the run times are the first search's. RPBE wasn't run on all those forms, so some energies lack it."}, "known_errors": ["This method's transition states missed our check against measurements: r²SCAN+rVV10 put 18 of 19, mostly of small molecules on silicon and metals, lower against the gas than experiments do, and was off by 0.38 eV on average (76% of their mean size, or 3.7 decades in a rate at 250 °C), and rev-vdW-DF2 by 0.30 eV (59%). A second check judged r²SCAN+rVV10's mean errors by pass marks that we fixed beforehand. Its measurements are mostly of small molecules, and its desorptions mostly of weakly bound ones, near 200 K. The 55 free-energy barriers to desorption from metals were 22% off, mostly too high, which passes, but is no better than guessing one value for all (rev-vdW-DF2 was 30% off, mostly too low, and misses). Without Au and Ag r²SCAN+rVV10's error is 32%, which would miss. The 31 on bare oxides and graphite were 18% off, which passes (rev-vdW-DF2 was 29% off, and misses). The 20 prefactors of desorption were 1.5 decades off, mostly too high, which only just passes, but is no better than guessing one value for all. The 16 free-energy barriers to a first reaction on metals were 26% off, mostly too low, which misses (rev-vdW-DF2 was 26% off, mostly too low, and misses). The 14 free-energy barriers to a layer's decomposition on metals were 51% off, mostly too high, which misses, and is no better than guessing one value for all (rev-vdW-DF2 was 50% off, and misses). The worst was four times too high, in a perfect layer that left its fragments no free site, and 3 more layers gave no value. The 10 chances that a precursor reacts at a collision were 4.2 decades off, too high in 8, which misses, and is no better than guessing one value for all (rev-vdW-DF2 was 4.0 decades off, too high in 8, and misses). About half of those references are our estimates from the dose that saturates a face, whereas the calculation is for its best site. The 12 chances that H₂ or CH₄ reacts at a collision with a metal were 1.6 decades off, too high in 12, which passes (rev-vdW-DF2 was 1.0 decades off, too high in 10, and passes). The 43 full layers' densities were 27% off, which misses. On metals the outcome was right for 42 of 43 molecules that react on heating, and 18 of 27 that leave whole, which misses. Another 5 of its slowest cases hadn't ended. No rate was checked for a precursor of Mo, Ru or Hf, on a native oxide, or for any precursor on a layer.", "Of 30 random early layers that were searched again, twice as hard and from another seed, 28 (nine on conductors) were compared in r²SCAN+rVV10, as the other two had since been given another form. The full layer's count changed in 10 (36%), by one molecule in seven and by two in three, so its density is rough. At the same coverage the mean energy of adding moved by 0.05 eV on average (4% of its mean size), either way. The first molecule's moved by over 0.1 eV in five, and by 0.69 eV (32%) at most.", "Every molecule takes one form, that of the first on the clean face, and counts only if it lies about as close to the face as that. Later reactions, such as further bonds to the face or cross-links, are left out, as are the barriers to adding each molecule. The cell holds a whole number of molecules, so the density comes in steps of 0.63 per nm². A real layer has disorder and gaps that so small a cell can't show.", "Energies are electronic ones, extrapolated to no smearing, with no zero-point, thermal or entropy terms and no spin–orbit coupling. They hold for this slab and coverage, and the slab's size wasn't varied for this case.", "These are calculated steps on ideal slabs, and no forecast of whether or where a film grows, even where the methods agree. A rule that we built on such steps called 22 of 50 published cases of selective deposition rightly (44%), where always saying “no selectivity” gets 25."], "coverages": {"about": "An energy of adding is the equation's, for each molecule that was added since the row before, and is negative where that is favourable. Heights are those of each molecule's top atom above the clean face's four highest heavy atoms. The hidden share and the widest opening (a circle's diameter) are of the molecules' van der Waals spheres, seen from straight above. The spacing is the mean distance to the nearest molecule's foot. Charges are Bader's, for each molecule's largest fragment. All but the energies are r²SCAN+rVV10's.", "in_order": [{"molecules": 0, "per_nm2": 0.0, "dipole_e_Å": 0.04, "work_function_eV": 5.14}, {"molecules": 1, "per_nm2": 0.6, "bonds_to_the_face": {"O–Ru": {"for_each_molecule": 3.0, "mean_Å": 2.2}}, "heights_Å": [4.6], "spacing_Å": 13.5, "hidden_share": 0.27, "widest_opening_Å": 8.8, "charge_e": -0.58, "dipole_e_Å": 0.52, "work_function_eV": 4.59}, {"molecules": 2, "per_nm2": 1.3, "bonds_to_the_face": {"O–Ru": {"for_each_molecule": 3.0, "mean_Å": 2.22}}, "heights_Å": [4.6, 4.9], "spacing_Å": 3.3, "hidden_share": 0.52, "widest_opening_Å": 6.9, "charge_e": -0.6, "dipole_e_Å": 0.8, "work_function_eV": 4.24}, {"molecules": 3, "per_nm2": 1.9, "bonds_to_the_face": {"O–Ru": {"for_each_molecule": 3.0, "mean_Å": 2.19}}, "heights_Å": [6.1, 8.2, 8.7], "spacing_Å": 4.4, "hidden_share": 0.57, "widest_opening_Å": 4.9, "charge_e": -0.57, "dipole_e_Å": 1.29, "work_function_eV": 3.66}, {"molecules": 4, "per_nm2": 2.5, "bonds_to_the_face": {"O–Ru": {"for_each_molecule": 2.8, "mean_Å": 2.19}}, "heights_Å": [4.6, 7.8, 8.4, 8.6], "spacing_Å": 4.6, "hidden_share": 0.74, "widest_opening_Å": 4.1, "charge_e": -0.6, "dipole_e_Å": 1.33, "work_function_eV": 3.59}, {"molecules": 5, "per_nm2": 3.2, "bonds_to_the_face": {"O–Ru": {"for_each_molecule": 2.8, "mean_Å": 2.2}}, "heights_Å": [4.6, 8.3, 8.3, 8.5, 8.5], "spacing_Å": 4.4, "hidden_share": 0.82, "widest_opening_Å": 4.0, "charge_e": -0.6, "dipole_e_Å": 1.49, "work_function_eV": 3.39}, {"molecules": 6, "per_nm2": 3.8, "bonds_to_the_face": {"O–Ru": {"for_each_molecule": 2.8, "mean_Å": 2.2}}, "formulas_after_protons_moved": {"SiC₄H₁₀O₃": 1, "SiC₄H₁₁O₃": 4, "SiC₄H₁₂O₃": 1}, "heights_Å": [8.0, 8.1, 8.1, 8.4, 8.6, 9.0], "spacing_Å": 4.0, "hidden_share": 0.91, "widest_opening_Å": 3.3, "charge_e": -0.59, "dipole_e_Å": 1.59, "work_function_eV": 3.27}, {"molecules": 7, "per_nm2": 4.4, "bonds_to_the_face": {"O–Ru": {"for_each_molecule": 2.9, "mean_Å": 2.21}}, "formulas_after_protons_moved": {"SiC₄H₁₀O₃": 1, "SiC₄H₁₁O₃": 5, "SiC₄H₁₂O₃": 1}, "heights_Å": [7.9, 8.1, 8.5, 8.5, 8.5, 8.6, 8.9], "spacing_Å": 4.4, "hidden_share": 0.98, "widest_opening_Å": 1.2, "charge_e": -0.6, "dipole_e_Å": 1.91, "work_function_eV": 2.86}, {"molecules": 8, "per_nm2": 5.1, "is": "the full layer", "bonds_to_the_face": {"O–Ru": {"for_each_molecule": 2.6, "mean_Å": 2.19}}, "formulas_after_protons_moved": {"SiC₄H₁₁O₃": 6, "SiC₄H₁₀O₃": 1, "SiC₄H₁₂O₃": 1}, "heights_Å": [8.1, 8.4, 8.5, 8.6, 8.7, 8.8, 9.0, 9.5], "spacing_Å": 3.9, "hidden_share": 1.0, "widest_opening_Å": 0.2, "charge_e": -0.58, "dipole_e_Å": 1.51, "work_function_eV": 3.32}, {"molecules": 9, "per_nm2": 5.7, "is": "one more than the full layer", "bonds_to_the_face": {"O–Ru": {"for_each_molecule": 2.6, "mean_Å": 2.18}}, "formulas_after_protons_moved": {"SiC₄H₁₁O₃": 5, "SiC₄H₁₀O₃": 2, "SiC₄H₁₂O₃": 2}, "heights_Å": [8.5, 8.8, 8.9, 8.9, 9.0, 9.1, 9.2, 9.7, 9.8], "spacing_Å": 3.8, "hidden_share": 1.0, "widest_opening_Å": 0.0, "charge_e": -0.57, "dipole_e_Å": 1.23, "work_function_eV": 3.64}]}, "full_layer": {"criterion": "By our own criterion the layer is full once further molecules would each gain over 1.3 eV less than the first, on average. That is, roughly and within bounds of our own, how much more weakly a molecule could bind and still be taken up and stay at 200 °C.", "molecules": 8, "per_nm2": 5.1, "count_by_each_method_among_the_listed_coverages": {"r²SCAN+rVV10": 8, "rev-vdW-DF2": 8, "optB88-vdW": 9, "RPBE": 7}}, "values": [{"quantity": "the energy of adding the first molecule", "eV": {"r²SCAN+rVV10": -1.85, "rev-vdW-DF2": -1.52, "optB88-vdW": -1.66, "RPBE": 0.15}, "agreement": "The slab's 3 methods with dispersion agree on the sign, and span 0.33 eV, or 18% of r²SCAN+rVV10's value. RPBE, without dispersion, has the opposite sign to r²SCAN+rVV10."}, {"quantity": "the mean energy of adding a molecule, up to the full layer", "eV": {"r²SCAN+rVV10": -2.27, "rev-vdW-DF2": -1.89, "optB88-vdW": -2.1, "RPBE": 0.31}, "agreement": "The slab's 3 methods with dispersion agree on the sign, and span 0.38 eV, or 17% of r²SCAN+rVV10's value. RPBE, without dispersion, has the opposite sign to r²SCAN+rVV10."}], "notes": ["On a 3×3 mesh of k-points, r²SCAN+rVV10 moves the first molecule's energy by +0.02 eV (1%).", "On a 3×3 mesh of k-points, r²SCAN+rVV10 moves the full layer's mean energy by +0.00 eV (0%)."], "structure": {"about": "The full layer as r²SCAN+rVV10 relaxed it, in Å, without the hydrogens on carbon. The vacuum lies along +z.", "cell_in_the_plane": [[13.49, 0.0], [-6.74, 11.68]], "molecules": ["Si 6.67 8.47 15.07; C 6.36 8.61 20.02; C 6.11 9.75 19.05; C 5.74 9.29 17.64; C 6.86 8.54 16.91; O 8.04 7.90 14.43; O 6.58 10.04 14.49; H 5.64 10.37 14.61; O 5.37 7.69 14.46; H 4.36 7.80 14.64", "Si 2.75 10.88 15.04; C 0.41 10.39 19.94; C 1.67 10.36 19.09; C 1.47 10.85 17.66; C 2.78 10.81 16.89; O 4.07 10.26 14.39; O 2.64 12.46 14.50; H 3.35 13.10 14.72; O 1.38 10.16 14.45; H 0.40 10.23 14.68", "Si 7.90 4.77 15.10; C 4.62 5.11 19.32; C 6.06 4.86 18.90; C 6.26 5.05 17.40; C 7.71 4.82 16.95; O 8.28 3.23 14.56; O 9.21 5.63 14.56; H 8.96 6.61 14.62; O 6.54 5.22 14.40; H 5.70 4.09 14.57", "Si 5.22 1.69 15.07; C 3.82 0.08 20.10; C 4.42 1.18 19.23; C 4.65 0.74 17.79; C 5.18 1.88 16.92; O 5.14 3.21 14.43; O 4.03 0.85 14.43; H 2.65 1.04 14.55; O 6.66 1.00 14.54; H 7.45 1.54 14.72", "Si -2.40 9.26 15.05; C -3.70 6.84 19.75; C -3.28 8.10 19.01; C -2.95 7.88 17.54; C -2.40 9.16 16.90; O -1.17 10.06 14.41; O -3.88 9.89 14.55; H -4.52 9.10 14.55; O -2.61 7.74 14.41; H -2.21 6.84 14.65", "Si -1.62 4.05 15.06; C -3.53 1.91 19.67; C -2.94 3.15 19.01; C -2.60 2.92 17.54; C -1.96 4.15 16.89; O -1.46 5.54 14.45; O -2.70 3.02 14.44; H -4.18 3.13 14.60; O -0.16 3.32 14.62; H 0.59 3.93 14.76", "Si 1.74 6.94 15.16; C 0.00 6.48 20.30; C 1.20 6.58 19.37; C 0.81 6.84 17.92; C 2.01 7.00 17.00; O 2.91 7.68 14.39; O 0.24 7.43 14.65; H -0.40 6.65 14.68; O 1.69 5.30 14.71; H 2.56 4.89 14.57", "Si 0.87 0.96 15.94; C 0.46 2.43 21.04; C 0.91 2.90 19.67; C 0.80 1.81 18.61; C 1.23 2.28 17.21; O 1.61 1.17 14.49; O -0.75 0.76 15.73; H -1.14 1.42 15.14; O 1.53 -0.38 16.60; H 1.94 -0.92 15.90"], "atoms_of_the_face_that_they_are_bonded_to": "Ru 9.44 0.79 12.28; Ru 6.73 0.79 12.30; Ru 4.05 0.78 12.30; Ru 1.34 0.81 12.33; Ru 10.80 3.09 12.29; Ru 8.10 3.12 12.29; Ru 5.35 3.13 12.26; Ru -0.01 3.11 12.33; Ru 9.42 5.46 12.30; Ru 6.70 5.43 12.30; Ru -1.36 5.46 12.30; Ru 8.08 7.79 12.29; Ru 5.39 7.76 12.28; Ru 2.72 7.77 12.29; Ru 0.03 7.76 12.32; Ru -2.68 7.78 12.27; Ru 6.74 10.14 12.30; Ru 4.05 10.14 12.30; Ru 1.36 10.12 12.28; Ru -1.32 10.12 12.31; Ru -4.03 10.12 12.31"}, "run_times": ["search for a layer's packing with the learned potential PET-MAD and D3(BJ), 10 runs (119 to 290 atoms): 316 to 1,881 s each on 32 vCPUs (AMD EPYC).", "r²SCAN+rVV10 relaxation, with the learned potential PET-MAD choosing the steps, 3 runs (100 to 233 atoms): 104 to 846 s each on 16 vCPUs (AMD EPYC).", "r²SCAN+rVV10 single point, with a search for lower electronic states, 13 runs (100 to 290 atoms): 1,573 to 5,003 s each on 16 vCPUs (AMD EPYC, Intel Xeon).", "anneals by molecular dynamics, and relaxations with a learned potential, and not DFT, 10 runs (119 to 290 atoms): 130 to 242 s each on one shared H100.", "r²SCAN+rVV10 start of a relaxation, with the learned potential PET-MAD choosing the steps, 46 runs (119 to 290 atoms): 173 to 2,472 s each on 16 vCPUs (AMD EPYC, Intel Xeon).", "r²SCAN+rVV10 relaxation of a molecule in the DFT code, with the learned potential PET-MAD choosing the steps, 2 runs (2 to 20 atoms): 11 to 125 s each on 8 vCPUs (AMD EPYC, Intel Xeon).", "r²SCAN+rVV10 single point of a molecule in the DFT code, with a search for lower electronic states, 2 runs (2 to 20 atoms): 20 to 53 s each on 8 vCPUs (AMD EPYC).", "search for a layer's weakest molecule with the learned potential PET-MAD and D3(BJ) (252 atoms): 369 s on 16 vCPUs (AMD EPYC).", "rev-vdW-DF2 single point, with a search for lower electronic states, 11 runs (100 to 271 atoms): 755 to 3,291 s each on 16 vCPUs (AMD EPYC, Intel Xeon).", "optB88-vdW single point, with a search for lower electronic states, 11 runs (100 to 271 atoms): 708 to 5,068 s each on 16 vCPUs (AMD EPYC, Intel Xeon).", "RPBE single point, with a search for lower electronic states, 11 runs (100 to 271 atoms): 720 to 2,733 s each on 16 vCPUs (AMD EPYC, Intel Xeon).", "rev-vdW-DF2 single point of a molecule in the DFT code, with a search for lower electronic states, 2 runs (2 to 20 atoms): 18 to 62 s each on 8 vCPUs (AMD EPYC, Intel Xeon).", "optB88-vdW single point of a molecule in the DFT code, with a search for lower electronic states, 2 runs (2 to 20 atoms): 16 to 60 s each on 8 vCPUs (AMD EPYC, Intel Xeon).", "RPBE single point of a molecule in the DFT code, with a search for lower electronic states, 2 runs (2 to 20 atoms): 9 to 45 s each on 8 vCPUs (AMD EPYC, Intel Xeon).", "r²SCAN+rVV10 single point, with a search for lower electronic states, 3 runs (100 to 252 atoms): 910 to 1,186 s each on 32 vCPUs (AMD EPYC)."]}